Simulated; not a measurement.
{"series": "Loss of Cl from MCl5 as a radical, in the gas", "what_changes": "the central atom, M", "about": "These values are gathered from the members' own records, and the series may have further members that aren't given here. A pair of members is compared in the methods that have both. The methods disagree on it if two put it in opposite orders, each by more than any stated margin, and it's otherwise too close to tell if one is within that margin. Signs are counted likewise. A percentage is null where the mean size is within the margin. Agreement between methods doesn't show that they're right.", "quantities": [{"quantity": "the reaction's enthalpy at 298 K, in kJ/mol", "methods_and_checks": [{"for": ["NbCl5", "TaCl5", "MoCl5", "WCl5", "ReCl5"], "about": "Single points, in Gaussian bases, on PBE0-D3(BJ) structures, with shared vibrational and spin–orbit terms. CCSD(T) is in a triple-zeta basis, with MP2's correction to quadruple zeta. A member may never have been made. The check that follows covers only the members that are marked as within it. On 30 measured transition metals' bond enthalpies (nearly all to F, Cl or methyl, and none of them to Zr or Hf), ωB97M-V is off by a mean of 18 kJ/mol (4.8%), and passes the marks that were set beforehand."}, {"for": ["PCl5"], "about": "Single points, in Gaussian bases, on PBE0-D3(BJ) structures, with shared vibrational and spin–orbit terms. CCSD(T) is in a triple-zeta basis, with MP2's correction to quadruple zeta. A member may never have been made. The check that follows covers only the members that are marked as within it. On 36 measured main-group bond enthalpies (nearly all to H, halogens or alkyls, and none of them to Ga or In), ωB97M-V is off by a mean of 10 kJ/mol (3.1%), and passes the marks that were set beforehand."}], "members": [{"member": "NbCl5", "ωB97M-V": 267.1, "PBE0-D3(BJ)": 281.9, "r²SCAN-D4": 304.2, "ωB97M(2)": 281.7, "CCSD(T)": 274.9}, {"member": "TaCl5", "note": "It's within the check.", "ωB97M-V": 341.2, "PBE0-D3(BJ)": 352.0, "r²SCAN-D4": 364.2, "ωB97M(2)": 351.8, "CCSD(T)": 346.9}, {"member": "MoCl5", "note": "It's within the check.", "ωB97M-V": 165.0, "PBE0-D3(BJ)": 181.7, "r²SCAN-D4": 204.3, "ωB97M(2)": 185.4, "CCSD(T)": 174.6}, {"member": "WCl5", "note": "It's within the check. WCl5 has a degenerate ground state, whose spin–orbit lowering (about 13 kJ/mol to first order) is treated only roughly, and may be missed in part or wholly. Every method shares that error.", "ωB97M-V": 255.6, "PBE0-D3(BJ)": 268.1, "r²SCAN-D4": 281.3, "ωB97M(2)": 270.4, "CCSD(T)": 259.4}, {"member": "ReCl5", "note": "It's within the check. In ωB97M-V the doublet of ReCl4 is only 18 kJ/mol higher, which is too little to be sure of its spin.", "ωB97M-V": 248.6, "PBE0-D3(BJ)": 263.7, "r²SCAN-D4": 281.8, "ωB97M(2)": 264.6, "CCSD(T)": 253.7}, {"member": "PCl5", "note": "It's within the check.", "ωB97M-V": 234.0, "PBE0-D3(BJ)": 226.0, "r²SCAN-D4": 218.5, "ωB97M(2)": 234.8, "CCSD(T)": 230.7}], "agreement": {"margin": 4.0, "all methods": {"on_each_member's_sign": {"agree": 6, "disagree": 0}, "on_each_pair's_order": {"agree": 14, "disagree": 0, "too_close_to_tell": 1}}, "PBE0-D3(BJ) against ωB97M-V": {"on_each_member's_sign": {"agree": 6, "disagree": 0}, "on_each_pair's_order": {"agree": 15, "disagree": 0}, "mean_difference": 10.3, "mean_absolute_difference_as_percent_of_the_mean_size": 5.2, "mean_absolute_difference_in_changes_between_members_as_percent_of_their_mean_size": 14.0}, "r²SCAN-D4 against ωB97M-V": {"on_each_member's_sign": {"agree": 6, "disagree": 0}, "on_each_pair's_order": {"agree": 14, "disagree": 0, "too_close_to_tell": 1}, "mean_difference": 23.8, "mean_absolute_difference_as_percent_of_the_mean_size": 11.5, "mean_absolute_difference_in_changes_between_members_as_percent_of_their_mean_size": 32.8}, "ωB97M(2) against ωB97M-V": {"on_each_member's_sign": {"agree": 6, "disagree": 0}, "on_each_pair's_order": {"agree": 15, "disagree": 0}, "mean_difference": 12.9, "mean_absolute_difference_as_percent_of_the_mean_size": 5.1, "mean_absolute_difference_in_changes_between_members_as_percent_of_their_mean_size": 11.6}, "CCSD(T) against ωB97M-V": {"on_each_member's_sign": {"agree": 6, "disagree": 0}, "on_each_pair's_order": {"agree": 15, "disagree": 0}, "mean_difference": 4.78, "mean_absolute_difference_as_percent_of_the_mean_size": 2.3, "mean_absolute_difference_in_changes_between_members_as_percent_of_their_mean_size": 7.8}}}, {"quantity": "the length of the bond that breaks, in Å", "methods_and_checks": ["Relaxed in PBE0-D3(BJ), in the DFT code. On 33 measured gas-phase bond lengths, PBE0-D3(BJ) is off by a mean of 0.009 Å (0.5%), and passes the marks that were set beforehand."], "members": [{"member": "NbCl5", "PBE0-D3(BJ)": 2.312}, {"member": "TaCl5", "PBE0-D3(BJ)": 2.313}, {"member": "MoCl5", "PBE0-D3(BJ)": 2.291}, {"member": "WCl5", "PBE0-D3(BJ)": 2.3}, {"member": "ReCl5", "PBE0-D3(BJ)": 2.298}, {"member": "PCl5", "PBE0-D3(BJ)": 2.125}]}]}